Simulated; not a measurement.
{"formula": "CaYCuTe3", "space_group": "Cmcm", "property": "band gap under pressure", "method": {"name": "r²SCAN+rVV10, from cells of slightly less and more volume with the shape and atoms relaxed, at 0 K", "program": "dft", "known_error": "In our tests of r²SCAN on nine mostly stiff crystals without moments, the gap's dE/d ln V was on average 1.0 eV from the measured one and its dE/dP 7 meV per GPa, though a soft crystal's error per GPa can be many times that."}, "notes": ["The slopes leave out spin–orbit coupling, which can change them.", "The remaining notes are on the crystal's structure and ground state.", "r²SCAN+rVV10 puts Cu's and Ag's filled d levels too high, so such a compound's gap is typically 0.6 to 1.1 eV too narrow, and can close.", "With spin–orbit coupling a gap in r²SCAN+rVV10 is usually too narrow, so it needn't be nearer the real one than the gap without."], "caution": "Some of these results are doubtful; see the notes after them.", "values": {"gap_slope_with_pressure_meV_per_GPa": -31.8, "gap_slope_with_log_volume_eV": 1.43, "least_direct_gap_slope_with_log_volume_eV": 0.64, "hydrostatic_bulk_modulus_GPa": 45.1}, "structure": {"cell": {"a": 4.232, "b": 14.117, "c": 11.276}, "sites": [["Ca", "4c", 0, 0.2402, 0.25], ["Y", "4a", 0, 0, 0], ["Cu", "4c", 0, 0.5264, 0.25], ["Te", "4c", 0, 0.9127, 0.25], ["Te", "8f", 0, 0.3555, 0.5709]], "relaxed_in": "r²SCAN+rVV10", "starting_structure": "a calculated one from the Alexandria database"}, "ground_state": {"method": "r²SCAN+rVV10", "program": "dft", "energy_above_hull_meV_per_atom": 16, "band_gap_eV": 0.76, "band_gap_with_spin_orbit_eV": 0.58, "magnetic_order": "none"}, "notes_on_the_results": {"notes": ["With 2% less and more volume (steps of 0.02 in ln V), and the shape and atoms relaxed, the pressure changes by +0.94 and −0.86 GPa, which is a bulk modulus of 45.1 GPa. Each 1% of volume changes a by 0.27%, b by 0.34% and c by 0.38%.", "The r²SCAN+rVV10 gap changes by −30 meV when squeezed and by +28 meV when stretched, so dE/d ln V is 1.43 eV and dE/dP is −31.8 meV per GPa.", "The least direct gap changes by −16 meV when squeezed and by +10 meV when stretched, so its dE/d ln V is 0.64 eV and its dE/dP is −14.1 meV per GPa. The two sides differ, so that slope is rough.", "Its elastic constants didn't settle whether the structure is mechanically stable, and these results are for it with its symmetry kept.", "A slope of under 1 eV in the volume is within the method's error, so even its sign is unsure."]}, "run_times": {"this_property": ["r²SCAN+rVV10 relaxation in a fixed cell, 6 runs (12 atoms, 108 k-points): from 12 s (1 step) to 18 s (4 steps) on 16 vCPUs (AMD EPYC), summing to 93 s.", "r²SCAN+rVV10 single point with band energies, 3 runs (12 atoms, 80 k-points, bands at 56 k-points): 11 to 17 s each on 16 vCPUs (AMD EPYC), summing to 44 s.", "Together these used 37 vCPU-minutes."]}}